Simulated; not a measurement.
{"material": "amorphous SiO₂/largely crystalline HfO₂ with an oxide layer of 75% Ge and 25% Dy", "family": "dipole layers between amorphous silica and largely crystalline hafnia", "design": {"dopant": "Dy", "codopant": "Ge", "share": 75}, "added_cations_1e14_per_cm2": {"Dy": 1.81, "Ge": 5.44}, "method": "Learned potentials made this structure. NEP89 quenched the two films, and PET-MAD relaxed them, and then, with every mass set to 25 u, melted the middle of the stack at 5000 K, held it at 3200 K for 4.5 ps, cooled it to 1400 K in 9 ps and then to 100 K, and relaxed it. r²SCAN in our DFT code at 500 eV (PAW, Γ point, dipole correction) then relaxed it for up to 12 steps, towards 0.12 eV/Å. Atoms tagged 0 stayed where the potentials put them, and those tagged 2 moved as one body. The undoped stacks' and crystalline oxides' values were calculated beforehand in our DFT code, with the same PAW files. A threshold shift is the vacuum step of a blank, which is the same stack with a layer of HfO₂, less this stack's. The learned potential is poor for open 4f shells, so it melted Y in place of Dy, and only the DFT relaxation tells the two apart. There Dy is trivalent, with its 4f electrons held in the core, so their levels are left out of the gap.", "check_against_measurements": "This method missed its check: for six elements, differences between mean shifts were 0.32 V off, where 0.25 was allowed and predicting no change gives 0.44. That supports a large change's direction, and not its size. The other quantities are unchecked. Measured with Dy alone, in other stacks: about −0.25 V from a 1 nm cap, of which an unknown share reached the interface (Van Elshocht et al., Journal of Vacuum Science and Technology B 27, 209, 2009). No measured shift was compared for Ge.", "limits": "There is no silicon channel, gate metal or fixed charge, and the layer was put at the interface by hand. The potentials have no explicit long-range electrostatics. PET-MAD's energies favour large dipoles more than r²SCAN's do, so it probably exaggerates differences between layers. The slab's free faces can set its gap. The melt's height is fixed by an assumed volume for each oxide, which the added thickness mostly repeats.", "note": "This is one small glass. Its step scatters from glass to glass by 0.6 to 1.2 V, depending on the layer, so only the mean of many is a prediction. A state's shares are as our DFT code divides it among the atoms, and another division would give other shares.", "caution": "Some of these results are doubtful; see the notes after them.", "zero_of_the_shifts": "The blank only adds HfO₂ to HfO₂, which should shift nothing, yet its vacuum step lies 0.26 ± 0.05 V from that of the stack with no layer, for an unknown cause. So the zero of these shifts is unsure by about that much, and those from the blank were mostly more negative than the measured ones. This layer's mean shift is negative from the blank and positive from the stack with no layer, so the calculation doesn't show which way it moves a threshold.", "threshold_shift_of_all_cells_V": {"mean": -0.14, "standard_error": 0.072, "cells": 127, "mean_from_the_stack_with_no_layer": 0.128}, "r2SCAN": {"vacuum_step_hafnia_less_silica_eV": -2.172, "slab_gap_eV": 4.091, "highest_filled_state_shares": {"O": 0.96, "Si": 0.01, "Hf": 0.02, "Dy": 0.0, "Ge": 0.01}, "lowest_empty_state_shares": {"O": 0.47, "Si": 0.0, "Hf": 0.4, "Dy": 0.01, "Ge": 0.12}, "threshold_shift_V": 0.381, "largest_force_left_eV_per_angstrom": 0.088, "dopants": {"Dy": {"effective_coordination_number": 7.22, "oxygen_bond_angstrom": 2.369, "share_of_its_oxygens_on_Si": 0.07, "share_of_its_oxygens_on_Hf": 0.93}, "Ge": {"effective_coordination_number": 4.5, "oxygen_bond_angstrom": 1.803, "share_of_its_oxygens_on_Si": 0.15, "share_of_its_oxygens_on_Hf": 0.81}}, "Si_O_Si_bridges": 43, "oxygens_on_one_Si": 10, "O_O_bonds": 0}, "structure_from_the_learned_potentials": {"cell_angstrom": [10.5, 10.5, 29.0], "elements": "O O Si O Si O Si O O O O Si O Si O O Si O O O O O O Si O O O O Si O O O Si Si Si O O Si O O Si O Si O O Si Si O O Si O Si Si O Si Si O O O O O O O O O O O Si O O Si Si Hf O O Hf O Hf Hf O O O O O O Hf O Hf O O O O O Hf Hf O Hf Hf O O Hf Hf O O Hf Hf Hf O O Hf O Hf O O O O O O Hf Hf O O O Hf O Hf O O O O O O O O O O O O Hf O O O Hf Hf Dy O O O O Ge O Ge Ge O O O O O Ge Ge O Dy O O O O Ge", "tags": "11100011000100101010111111001111011110100100110001010000101110011011010122222211221222221121222212211121121121211122221212121121112111112112112111111111111111111111111", "positions_angstrom": [[7.331, 5.737, 10.366], [2.079, 3.789, 9.474], [0.456, 6.202, 10.929], [10.055, 2.446, 9.018], [4.059, 4.326, 6.068], [10.076, 6.903, 7.86], [2.102, 5.118, 13.385], [6.915, 3.348, 10.748], [9.13, 8.247, 5.981], [6.52, 6.773, 7.823], [8.006, 0.011, 5.913], [5.26, 9.446, 10.76], [5.602, 4.932, 6.002], [1.937, 6.441, 5.76], [1.17, 7.204, 9.83], [5.473, 0.71, 6.651], [8.288, 4.524, 14.841], [7.048, 4.171, 8.055], [7.199, 7.514, 12.337], [9.766, 10.467, 7.766], [8.964, 0.478, 10.283], [5.563, 8.083, 9.936], [4.529, 10.405, 9.709], [3.509, 1.111, 9.502], [4.932, 4.867, 9.641], [8.7, 9.807, 12.713], [3.003, 5.303, 5.222], [2.064, 6.485, 7.385], [8.059, 0.349, 11.61], [7.676, 4.226, 13.348], [10.434, 4.809, 10.26], [6.123, 9.832, 13.917], [3.913, 1.186, 6.495], [8.074, 6.99, 11.061], [6.541, 4.5, 9.667], [6.604, 10.234, 11.21], [1.475, 6.002, 12.184], [9.46, 9.825, 6.276], [2.237, 5.776, 14.896], [7.665, 1.368, 8.108], [1.809, 9.397, 6.018], [8.134, 8.012, 9.788], [6.841, 5.403, 7.0], [6.835, 9.361, 8.027], [7.936, 1.744, 12.414], [0.57, 3.342, 9.981], [6.793, 7.977, 8.882], [0.389, 10.054, 5.492], [3.007, 0.001, 5.785], [4.034, 3.048, 13.294], [3.948, 2.685, 5.776], [3.671, 3.949, 9.085], [1.074, 7.456, 8.221], [0.328, 6.162, 5.455], [9.141, 1.09, 8.782], [9.542, 6.713, 6.333], [0.239, 8.537, 14.805], [3.537, 4.511, 7.549], [4.256, 2.541, 9.696], [5.571, 2.8, 12.946], [9.597, 6.825, 11.549], [3.166, 1.264, 7.94], [1.465, 8.93, 7.58], [0.701, 2.559, 11.393], [4.283, 9.069, 12.005], [2.218, 7.992, 5.256], [9.076, 0.496, 16.471], [7.034, 3.081, 12.36], [8.254, 5.712, 6.22], [2.206, 0.79, 10.404], [6.946, 0.243, 7.157], [1.768, 1.422, 11.863], [9.853, 8.796, 23.34], [2.849, 2.299, 21.772], [8.098, 4.703, 23.767], [8.102, 0.889, 22.252], [9.847, 2.301, 21.769], [4.6, 0.889, 22.255], [6.139, 7.19, 16.216], [7.855, 8.969, 19.314], [2.85, 7.547, 21.755], [1.101, 9.941, 23.772], [4.491, 3.594, 19.808], [8.104, 9.945, 23.773], [9.851, 5.02, 21.953], [6.352, 8.798, 23.344], [6.35, 10.274, 21.963], [1.103, 6.135, 22.235], [6.157, 6.633, 18.38], [4.654, 5.903, 16.463], [4.598, 9.944, 23.778], [8.475, 7.11, 17.428], [9.856, 7.547, 21.753], [2.852, 3.552, 23.353], [6.35, 3.556, 23.348], [8.099, 2.259, 23.724], [1.175, 5.132, 18.213], [9.849, 3.553, 23.351], [9.852, 10.274, 21.957], [0.416, 3.877, 16.797], [2.846, 2.404, 19.599], [6.255, 2.464, 19.606], [4.602, 2.257, 23.729], [0.912, 1.652, 15.676], [4.526, 5.12, 18.335], [1.101, 0.888, 22.251], [9.686, 3.13, 19.889], [7.819, 8.008, 15.038], [1.101, 7.499, 23.711], [7.754, 5.251, 18.255], [1.101, 4.697, 23.769], [1.248, 10.2, 14.854], [4.886, 7.505, 14.571], [2.73, 9.048, 19.268], [6.351, 5.02, 21.947], [8.104, 7.505, 23.706], [6.346, 2.3, 21.768], [2.853, 5.017, 21.955], [9.676, 7.164, 15.742], [8.102, 6.138, 22.233], [9.548, 5.539, 14.671], [4.602, 4.702, 23.769], [6.208, 3.912, 18.038], [2.851, 8.796, 23.343], [1.314, 0.951, 19.994], [4.712, 10.158, 18.458], [1.097, 2.254, 23.726], [4.311, 6.304, 20.143], [2.887, 6.521, 18.179], [5.012, 8.76, 16.999], [6.353, 7.55, 21.754], [7.821, 3.844, 19.886], [1.2, 3.675, 19.766], [10.324, 9.691, 18.77], [7.899, 6.503, 20.094], [5.193, 8.824, 19.817], [4.604, 7.504, 23.706], [2.883, 3.91, 17.705], [2.04, 3.433, 15.618], [2.851, 10.272, 21.959], [1.236, 6.563, 20.056], [4.612, 1.094, 20.126], [4.601, 6.136, 22.234], [8.497, 0.211, 18.396], [9.77, 7.6, 19.278], [1.293, 3.774, 13.83], [8.651, 3.069, 15.489], [6.407, 0.82, 18.232], [7.36, 5.304, 15.987], [2.871, 7.361, 19.841], [1.17, 0.439, 12.987], [1.545, 10.246, 18.533], [7.512, 8.804, 13.503], [3.098, 9.416, 14.576], [3.179, 1.996, 12.417], [9.718, 5.045, 18.868], [9.597, 2.106, 18.196], [3.577, 4.577, 12.897], [9.82, 2.152, 16.396], [4.58, 9.005, 13.72], [1.714, 9.626, 16.841], [2.938, 7.509, 16.102], [0.553, 6.836, 17.216], [3.005, 0.92, 18.137], [3.752, 2.768, 14.873], [8.18, 1.31, 20.118], [6.6, 7.8, 19.834]]}, "structure_after_r2SCAN": {"cell_angstrom": [10.5, 10.5, 29.0], "elements": "O O Si O Si O Si O O O O Si O Si O O Si O O O O O O Si O O O O Si O O O Si Si Si O O Si O O Si O Si O O Si Si O O Si O Si Si O Si Si O O O O O O O O O O O Si O O Si Si Hf O O Hf O Hf Hf O O O O O O Hf O Hf O O O O O Hf Hf O Hf Hf O O Hf Hf O O Hf Hf Hf O O Hf O Hf O O O O O O Hf Hf O O O Hf O Hf O O O O O O O O O O O O Hf O O O Hf Hf Dy O O O O Ge O Ge Ge O O O O O Ge Ge O Dy O O O O Ge", "tags": "11100011000100101010111111001111011110100100110001010000101110011011010122222211221222221121222212211121121121211122221212121121112111112112112111111111111111111111111", "positions_angstrom": [[7.347, 5.659, 10.373], [2.049, 3.858, 9.452], [0.441, 6.169, 10.898], [10.055, 2.446, 9.018], [4.059, 4.326, 6.068], [10.076, 6.903, 7.86], [2.1, 4.914, 13.244], [6.875, 3.238, 10.621], [9.13, 8.247, 5.981], [6.52, 6.773, 7.823], [8.006, 0.011, 5.913], [5.273, 9.456, 10.699], [5.602, 4.932, 6.002], [1.937, 6.441, 5.76], [1.164, 7.187, 9.828], [5.473, 0.71, 6.651], [8.24, 4.359, 14.615], [7.048, 4.171, 8.055], [7.169, 7.467, 12.274], [9.766, 10.467, 7.766], [9.005, 0.41, 10.254], [5.545, 8.077, 9.903], [4.61, 10.472, 9.667], [3.507, 1.104, 9.485], [4.927, 4.866, 9.635], [8.71, 9.762, 12.708], [3.003, 5.303, 5.222], [2.064, 6.485, 7.385], [8.1, 0.284, 11.571], [7.561, 4.167, 13.153], [10.379, 4.789, 10.241], [6.079, 9.733, 13.9], [3.913, 1.186, 6.495], [8.08, 6.928, 11.035], [6.526, 4.471, 9.635], [6.642, 10.166, 11.199], [1.488, 5.878, 12.106], [9.46, 9.825, 6.276], [2.207, 5.533, 14.761], [7.665, 1.368, 8.108], [1.809, 9.397, 6.018], [8.135, 7.958, 9.775], [6.841, 5.403, 7.0], [6.835, 9.361, 8.027], [7.981, 1.697, 12.329], [0.564, 3.35, 9.951], [6.793, 7.977, 8.882], [0.389, 10.054, 5.492], [3.007, 0.001, 5.785], [4.028, 2.841, 13.157], [3.948, 2.685, 5.776], [3.647, 3.971, 9.09], [1.074, 7.456, 8.221], [0.328, 6.162, 5.455], [9.141, 1.09, 8.782], [9.542, 6.713, 6.333], [0.242, 8.269, 14.534], [3.537, 4.511, 7.549], [4.177, 2.56, 9.738], [5.557, 2.568, 12.803], [9.6, 6.801, 11.551], [3.166, 1.264, 7.94], [1.465, 8.93, 7.58], [0.738, 2.508, 11.32], [4.247, 9.11, 11.903], [2.218, 7.992, 5.256], [9.001, 0.289, 16.154], [6.992, 2.961, 12.215], [8.254, 5.712, 6.22], [2.169, 0.683, 10.286], [6.946, 0.243, 7.157], [1.73, 1.294, 11.741], [9.789, 8.585, 23.022], [2.785, 2.087, 21.453], [8.034, 4.491, 23.448], [8.037, 0.677, 21.933], [9.783, 2.09, 21.45], [4.536, 0.677, 21.936], [6.058, 6.997, 15.941], [7.787, 8.768, 19.03], [2.785, 7.335, 21.437], [1.037, 9.729, 23.454], [4.437, 3.38, 19.504], [8.04, 9.734, 23.454], [9.787, 4.808, 21.634], [6.287, 8.586, 23.026], [6.285, 10.062, 21.644], [1.038, 5.923, 21.916], [6.097, 6.424, 18.094], [4.598, 5.696, 16.174], [4.533, 9.733, 23.459], [8.454, 6.891, 17.203], [9.792, 7.336, 21.434], [2.787, 3.341, 23.035], [6.286, 3.344, 23.03], [8.034, 2.048, 23.406], [1.1, 4.927, 17.92], [9.785, 3.342, 23.032], [9.788, 10.062, 21.638], [0.338, 3.647, 16.54], [2.786, 2.207, 19.284], [6.202, 2.26, 19.287], [4.538, 2.046, 23.41], [0.845, 1.418, 15.458], [4.475, 4.908, 18.031], [1.037, 0.676, 21.932], [9.624, 2.92, 19.584], [7.796, 7.883, 14.909], [1.036, 7.287, 23.392], [7.712, 5.052, 17.981], [1.037, 4.485, 23.45], [1.152, 9.981, 14.617], [4.812, 7.351, 14.32], [2.651, 8.842, 18.99], [6.287, 4.809, 21.628], [8.039, 7.293, 23.388], [6.282, 2.088, 21.45], [2.788, 4.806, 21.636], [9.636, 6.96, 15.502], [8.037, 5.926, 21.914], [9.524, 5.332, 14.447], [4.538, 4.49, 23.45], [6.16, 3.704, 17.744], [2.786, 8.584, 23.024], [1.237, 0.745, 19.696], [4.634, 9.963, 18.157], [1.032, 2.042, 23.407], [4.255, 6.097, 19.838], [2.835, 6.306, 17.889], [4.934, 8.55, 16.735], [6.289, 7.339, 21.436], [7.756, 3.634, 19.607], [1.134, 3.455, 19.471], [10.234, 9.503, 18.482], [7.843, 6.302, 19.8], [5.121, 8.624, 19.506], [4.54, 7.292, 23.388], [2.819, 3.694, 17.446], [2.008, 3.166, 15.43], [2.786, 10.06, 21.641], [1.181, 6.346, 19.756], [4.541, 0.889, 19.812], [4.537, 5.925, 21.915], [8.404, -0.001, 18.08], [9.714, 7.403, 18.999], [1.291, 3.56, 13.654], [8.577, 2.886, 15.218], [6.337, 0.612, 17.927], [7.319, 5.134, 15.756], [2.812, 7.154, 19.531], [1.073, 0.277, 12.791], [1.461, 10.034, 18.257], [7.48, 8.759, 13.423], [3.04, 9.286, 14.418], [3.166, 1.757, 12.333], [9.664, 4.838, 18.601], [9.47, 1.905, 17.89], [3.564, 4.361, 12.739], [9.742, 1.953, 16.106], [4.543, 8.924, 13.597], [1.611, 9.389, 16.592], [2.86, 7.324, 15.852], [0.507, 6.648, 16.962], [2.923, 0.717, 17.829], [3.757, 2.571, 14.739], [8.115, 1.094, 19.808], [6.531, 7.599, 19.526]]}, "notes_on_the_results": {"known_limit": "Where our DFT code holds a lanthanide's 4f shell in the core, it uses pslibrary's PAW files with an added f projector. That projector was set by agreement with VASP, so a repeat in VASP isn't wholly independent. "}, "run_times": ["melt and quench of 2 cells with the learned potential PET-MAD, 64 runs (167 atoms): 2,056 to 4,812 s each on 4 vCPUs (AMD EPYC, Intel Xeon).", "r²SCAN relaxation in our DFT code, 127 runs (167 atoms): 103 to 2,742 s each on 16 vCPUs (AMD EPYC, Intel Xeon).", "HSE06 single point in our DFT code, 4 runs (167 atoms): 572 to 2,752 s each on 16 vCPUs (AMD EPYC, Intel Xeon)."]}